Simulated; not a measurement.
{"formula": "AgBiW2O8", "space_group": "C2/m", "property": "Seebeck coefficient against doping and temperature", "of": {"carriers": "electrons"}, "method": {"name": "Boltzmann equation at a constant relaxation time, on r²SCAN's bands with spin–orbit coupling", "program": "The DFT code and BoltzTraP2 26.3.1", "known_error": "In our only tests with gaps over 1 eV in r²SCAN, on three oxides and TiCoSb, whose gaps reach 2.2 eV, it fell short of all 14 measured coefficients, typically by a third."}, "notes": ["BoltzTraP2 interpolated the bands from 124 k-points that symmetry leaves distinct, and misses further points near the edges by about 1 meV.", "Each mass is that of one parabolic band with as many electrons and the same conductivity or Seebeck coefficient.", "The values without an axis are for grains of all orientations side by side. In so low a symmetry the axes are the conductivity's principal ones, which are found anew at each doping and temperature.", "While one sign of carrier conducts, the coefficient depends on how the relaxation time changes with energy, and not on its length. The second set of values has scattering in proportion to the density of states, which in doped crystals missed measurements by more, nearly always falling short, and sometimes had the wrong sign.", "The highest power factor is sought among the dopings of 10¹⁷ to 10²¹ per cm³ that give the coefficient the carriers' own sign, and leave the Fermi level within 0.5 eV of the gap.", "Doping only moves the Fermi level in the static crystal's bands, which is crude at 10²¹ per cm³. Phonon drag and polarons are left out, and whether the crystal can be so doped or so heated isn't calculated.", "The remaining notes are on the crystal's structure and ground state.", "r²SCAN puts Cu's and Ag's filled d levels too high, so such a compound's gap is typically 0.8 to 1.5 eV too narrow, and can close.", "With spin–orbit coupling a gap in r²SCAN is usually too narrow, so it needn't be nearer the real one than the gap without."], "structure": {"cell": {"a": 10.181, "b": 11.058, "c": 7.271, "beta": 128.21}, "sites": [["Ag", "4i", 0.1973, 0, 0.5128], ["Bi", "4g", 0, 0.2147, 0], ["W", "4h", 0, 0.3412, 0.5], ["W", "4i", 0.2838, 0, 0.0199], ["O", "4i", 0.0596, 0, 0.8402], ["O", "4i", 0.4798, 0, 0.66], ["O", "8j", 0.0547, 0.2437, 0.3631], ["O", "8j", 0.1732, 0.3752, 0.0956], ["O", "8j", 0.2231, 0.3789, 0.7644]], "relaxed_in": "r²SCAN", "starting_structure": "a calculated one from the Materials Project"}, "values": {"net_doping_per_cm3": [1e+18, 1e+19, 1e+20, 1e+21], "seebeck_coefficient_microvolt_per_K": {"300 K": [-588, -391, -198, -53], "600 K": [-665, -467, -270, -90], "900 K": [-703, -504, -306, -113]}, "seebeck_coefficient_with_scattering_by_density_of_states_microvolt_per_K": {"300 K": [-553, -356, -166, -24], "600 K": [-624, -426, -230, -52], "900 K": [-663, -464, -267, -75]}, "seebeck_coefficient_by_axis_microvolt_per_K": {"best conducting": {"300 K": [-586, -388, -195, -53], "600 K": [-663, -465, -269, -91], "900 K": [-702, -504, -307, -115]}, "second": {"300 K": [-586, -388, -196, -55], "600 K": [-664, -466, -270, -91], "900 K": [-702, -503, -306, -111]}, "third": {"300 K": [-606, -408, -211, -49], "600 K": [-672, -474, -276, -85], "900 K": [-705, -507, -308, -112]}}, "conductivity_over_relaxation_time_1e18_per_ohm_m_s": {"300 K": [0.016, 0.16, 1.6, 15], "600 K": [0.015, 0.15, 1.5, 13], "900 K": [0.014, 0.14, 1.3, 11]}, "conductivity_over_relaxation_time_by_axis_1e18_per_ohm_m_s": {"best conducting": {"300 K": [0.022, 0.22, 2.2, 19], "600 K": [0.02, 0.2, 2.0, 18], "900 K": [0.018, 0.18, 1.8, 15]}, "second": {"300 K": [0.02, 0.2, 2.0, 18], "600 K": [0.019, 0.19, 1.9, 17], "900 K": [0.017, 0.17, 1.7, 14]}, "third": {"300 K": [0.0062, 0.063, 0.66, 6.7], "600 K": [0.0066, 0.066, 0.67, 5.9], "900 K": [0.006, 0.06, 0.59, 5.0]}}, "fermi_level_above_the_conduction_band_bottom_eV": {"300 K": [-0.12, -0.05, 0.02, 0.17], "600 K": [-0.28, -0.16, -0.04, 0.15], "900 K": [-0.47, -0.29, -0.11, 0.13]}, "conductivity_mass_in_electron_masses": {"300 K": [1.8, 1.8, 1.7, 1.9], "600 K": [1.8, 1.8, 1.9, 2.1], "900 K": [2.1, 2.1, 2.1, 2.5]}, "seebeck_mass_in_electron_masses": {"300 K": [2.1, 2.1, 2.0, 1.8], "600 K": [1.9, 1.9, 1.9, 1.6], "900 K": [1.7, 1.7, 1.7, 1.4]}, "highest_power_factor_over_relaxation_time_1e10_W_per_m_K2_s": {"300 K": 6.7, "600 K": 15, "900 K": 18}, "doping_at_that_power_factor_per_cm3": {"300 K": 2e+20, "600 K": 4e+20, "900 K": 4e+20}, "seebeck_coefficient_at_that_power_factor_microvolt_per_K": {"300 K": -147, "600 K": -164, "900 K": -180}, "gap_of_these_bands_eV": 2.42}, "ground_state": {"method": "r²SCAN", "program": "dft", "energy_above_hull_meV_per_atom": 0, "magnetic_order": "none"}, "notes_on_the_results": {"notes": ["The bands have a gap of 2.42 eV, against a gap of 2.92 eV without spin–orbit coupling.", "Within 0.3 eV of their bottom, the conduction bands have minima at the zone-boundary point k = (0, 1, 0) (one valley). Here k is in the reciprocal axes of the conventional cell. Valleys with a barrier of under 15 meV between them count as one."]}, "run_times": {"this_property": ["r²SCAN+SOC single point with band energies, 2 runs (24 atoms, 32 k-points): 35 s (bands at 39 k-points) and 77 s (bands at 121 k-points) on 16 vCPUs (AMD EPYC).", "BoltzTraP2, band interpolation and Boltzmann transport (24 atoms, 17 bands, 124 irreducible k-points): 4 s on 4 vCPUs (AMD EPYC).", "BoltzTraP2, band interpolation and search for valleys (24 atoms, 17 bands, 124 irreducible k-points): 2 s on 4 vCPUs (AMD EPYC).", "Together these used 30 vCPU-minutes."]}}